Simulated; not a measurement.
{"formula": "Ba2BN2H", "space_group": "Pnma", "property": "relaxed structure and formation energy", "method": {"name": "r²SCAN", "program": "dft", "known_error": "On compounds other than oxides and halides in our tests, it missed measured formation enthalpies by 0.06 eV per atom and volumes by 1.6% on average. Its competing phases and elements may have used any of our builds. Put on one zero, their energies agreed within 0.13 meV per atom in nine of ten, but about one magnetic run in fifty ended in another state."}, "notes": ["A learned potential took the relaxation's first steps, and DFT finished it. No distortion of lower symmetry was looked for, except any that an order of spins or orbitals brings, so the crystal may be unstable against one.", "The hull is built from a list of measured and predicted phases of these elements, in the same method. Most of those were relaxed by a learned potential and then loosely by DFT, which in a few left the potential's cell as it was.", "A label such as Ba1 counts that element's sites, in the structure's order.", "The formation energy is relative to bcc Ba, α-rhombohedral B, N₂ molecules and H₂ molecules.", "Our list of phases has no other structure of this formula, so none was compared.", "The gap in r²SCAN is typically 20 to 30% too narrow, by our tests."], "values": {"formation_energy_eV_per_atom": -1.078, "energy_above_hull_meV_per_atom": 0, "cohesive_energy_eV_per_atom": 4.77, "band_gap_eV": 2.73, "gap_is_direct": true, "least_direct_gap_eV": 2.73, "density_g_per_cm3": 4.44, "volume_Å3_per_atom": 19.61, "magnetic_order": "none", "dimensions_of_bonding": 3, "is_polar": false, "nearest_neighbours_Å": {"B–N": 1.34, "Ba–H": 2.66}, "neighbours": {"Ba1": "1 H at 2.69 Å and 5 N (1 at 2.76, 2 at 2.81 and 2 at 2.93 Å) [BaHN₅ octahedron, angles 86 to 97°]", "Ba2": "3 H (2 at 2.66 and 1 at 2.69 Å) and 3 N (1 at 2.77 and 2 at 2.98 Å) [2 more N at 3.55 Å]", "B": "2 N at 1.34 and 1.35 Å (174° apart)", "N1": "1 B at 1.35 Å and 5 Ba (1 at 2.76, 2 at 2.93 and 2 at 2.98 Å)", "N2": "1 B at 1.34 Å and 3 Ba (1 at 2.77 and 2 at 2.81 Å)", "H": "4 Ba (2 at 2.66 and 2 at 2.69 Å)"}, "shortest_distances_of_other_pairs_Å": {"Ba–B": 3.04, "Ba–Ba": 3.97}, "lowest_mixture_of_other_formulas": [{"formula": "Ba3B2N4", "space_group": "P2_12_12_1", "share_of_atoms": 0.75, "formation_energy_eV_per_atom": -1.225, "structure_is_from": "the Materials Project"}, {"formula": "BaH2", "space_group": "Pnma", "share_of_atoms": 0.25, "formation_energy_eV_per_atom": -0.637, "structure_is_from": "the Materials Project"}], "energy_above_that_mixture_meV_per_atom": -1}, "structure": {"cell": {"a": 10.664, "b": 4.197, "c": 10.515}, "sites": [["Ba", "4c", 0.0308, 0.25, 0.1647], ["Ba", "4c", 0.1798, 0.25, 0.5104], ["B", "4c", 0.2198, 0.25, 0.8273], ["N", "4c", 0.1394, 0.25, 0.9263], ["N", "4c", 0.3094, 0.25, 0.7385], ["H", "4c", 0.4494, 0.25, 0.0934]], "relaxed_in": "r²SCAN", "before_relaxation": {"source": "a guess, made by putting other elements into another crystal's structure, and relaxing or resizing it with learned potentials", "space_group": "Pnma", "cell": {"a": 10.56, "b": 4.193, "c": 10.548}, "sites": [["Ba", "4c", 0.0305, 0.25, 0.1649], ["Ba", "4c", 0.1808, 0.25, 0.5118], ["B", "4c", 0.2202, 0.25, 0.8267], ["N", "4c", 0.1409, 0.25, 0.9272], ["N", "4c", 0.3076, 0.25, 0.7351], ["H", "4c", 0.4515, 0.25, 0.0923]]}}, "notes_on_the_results": {"notes": ["Through its 5 N and 1 H, Ba1 shares edges with 7 Ba, and corners with 5 Ba (Ba–H/N–Ba 95 to 178°). Through its 3 N and 3 H, Ba2 shares edges with 7 Ba, and corners with 5 Ba (Ba–H/N–Ba 95 to 178°). That count leaves out B.", "The relaxed crystal is itself among the listed phases, one built by analogy with a form of Ca₂BN₂H.", "No moments survive from a start with parallel spins.", "The band gap is direct, at Γ."]}, "run_times": {"relaxation_and_ground_state": ["The learned potential PET-MAD, first guess at the structure, which DFT may not use (24 atoms): 21 s on 4 vCPUs (Intel Xeon).", "r²SCAN single point (24 atoms, 24 k-points, spin-polarised): 25 s on 4 vCPUs (Intel Xeon).", "r²SCAN single point (24 atoms, 84 k-points): 13 s on 16 vCPUs (Intel Xeon).", "r²SCAN relaxation (24 atoms, 24 k-points, 5 steps): 9 s on 16 vCPUs (Intel Xeon).", "r²SCAN single point with band energies (24 atoms, 24 k-points, bands at 58 k-points): 18 s on 16 vCPUs (Intel Xeon).", "r²SCAN single point with band energies (24 atoms, 24 k-points, bands at 4 k-points): 8 s on 4 vCPUs (AMD EPYC).", "Together these used 14 vCPU-minutes."]}}